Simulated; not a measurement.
{"formula": "PbI2", "space_group": "P6_3mc", "property": "infrared spectrum", "method": {"name": "r²SCAN+rVV10, from the harmonic vibrations at Γ and the Born charges, with the response to a field in r²SCAN", "program": "dft", "known_error": "In our tests of r²SCAN on 200 measured infrared and Raman lines of 41 crystals, half of the frequencies were within 1.6% and nine in ten within 7%, soft ones worst, but no intensity was compared with a measurement."}, "notes": ["By symmetry, the optical modes are 3E2, seen in Raman spectra alone; 2A1 + 2E1, seen in both Raman and infrared spectra; and 3B1, seen in neither.", "The lines are at their harmonic, transverse frequencies. Stability away from Γ wasn't calculated. Intensities are areas, averaged over directions and for a mole of the formula as it's written. A relative one has the largest as 100, and is null where symmetry forbids the line. Brackets give the direction of the field that is absorbed. Only the main shares of the kinetic energy are given.", "r²SCAN can greatly overstate the polar distortion of a salt of Pb or Bi, and the frequencies and the static permittivity may then be well off.", "The values leave out spin–orbit coupling.", "The remaining notes are on the crystal's structure and ground state.", "Without spin–orbit coupling, the gap in r²SCAN+rVV10 of a halide of Tl or Pb is typically about 10% too narrow.", "With spin–orbit coupling a gap in r²SCAN+rVV10 is usually too narrow, so it needn't be nearer the real one than the gap without."], "caution": "Some of these results are doubtful; see the notes after them.", "values": {"infrared_active_lines": 4, "strongest_line_cm-1": 60, "its_intensity_km_per_mol": 277, "total_intensity_km_per_mol": 310, "highest_polar_longitudinal_frequency_cm-1": 125, "lines": [{"frequency_cm-1": 15, "symmetry": "E2", "relative_intensity": null, "raman_active": true, "kinetic_energy": "Pb 53%, I 47%"}, {"frequency_cm-1": 29, "symmetry": "B1", "relative_intensity": null, "raman_active": false, "kinetic_energy": "I 51%, Pb 49%"}, {"frequency_cm-1": 60, "symmetry": "E1 (⊥ c)", "relative_intensity": 100, "raman_active": true, "kinetic_energy": "Pb 55%, I 45%"}, {"frequency_cm-1": 63, "symmetry": "E2", "relative_intensity": null, "raman_active": true, "kinetic_energy": "I 53%, Pb 47%"}, {"frequency_cm-1": 74, "symmetry": "E2", "relative_intensity": null, "raman_active": true, "kinetic_energy": "I 100%"}, {"frequency_cm-1": 77, "symmetry": "E1 (⊥ c)", "relative_intensity": 0, "raman_active": true, "kinetic_energy": "I 100%"}, {"frequency_cm-1": 89, "symmetry": "B1", "relative_intensity": null, "raman_active": false, "kinetic_energy": "I 100%"}, {"frequency_cm-1": 96, "symmetry": "A1 (∥ c)", "relative_intensity": 0, "raman_active": true, "kinetic_energy": "I 100%"}, {"frequency_cm-1": 114, "symmetry": "A1 (∥ c)", "relative_intensity": 12, "raman_active": true, "kinetic_energy": "Pb 55%, I 45%"}, {"frequency_cm-1": 127, "symmetry": "B1", "relative_intensity": null, "raman_active": false, "kinetic_energy": "Pb 51%, I 49%"}]}, "structure": {"cell": {"a": 4.559, "c": 14.138}, "sites": [["Pb", "2b", "1/3", "2/3", 0], ["I", "2a", 0, 0, 0.1331], ["I", "2b", "1/3", "2/3", 0.3669]], "relaxed_in": "r²SCAN+rVV10", "starting_structure": "a measured one from the Crystallography Open Database"}, "ground_state": {"method": "r²SCAN+rVV10", "program": "dft", "energy_above_hull_meV_per_atom": 0, "magnetic_order": "none"}, "notes_on_the_results": {"notes": ["The Born charges, as means over directions and each element's atoms, are 3.33 for Pb and −1.67 for I. A line's dipole needn't follow from the mean Born charges, since their principal values run from 1.93 to 4.03 for Pb and from −2.03 to −0.96 for I.", "The lowest vibration at Γ, at 15 cm⁻¹, is too near zero to tell whether the crystal would distort."]}, "run_times": {"this_property": ["r²SCAN+rVV10 finite-difference Γ-point phonons with their ground state (6 atoms, 72 k-points): 30 s on 16 vCPUs (Intel Xeon).", "r²SCAN DFPT permittivity and Born charges with their ground state (6 atoms, 72 k-points, further k-points of its own for the field's response): 35 s on 4 vCPUs (Intel Xeon).", "Together these used 10 vCPU-minutes."]}}